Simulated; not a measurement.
{"formula": "Li2B3O4F3", "space_group": "P2_12_12_1", "property": "band gap", "method": {"name": "HSE06, without phonons or spin–orbit coupling, but for the values that name the coupling", "program": "dft"}, "notes": ["Coordinates of k are in the reciprocal axes of the conventional cell."], "values": {"band_gap_eV": 8.48, "gap_type": "indirect, but nearly direct", "valence_top_at": "zone-boundary point k = (0.5, 0, 0)", "conduction_bottom_at": "Γ", "least_direct_gap_eV": 8.51, "least_direct_gap_at": "Γ", "band_gap_with_spin_orbit_eV": 8.48}, "structure": {"cell": {"a": 4.848, "b": 8.741, "c": 12.287}, "sites": [["Li", "4a", 0.0856, 0.1457, 0.1031], ["Li", "4a", 0.1697, 0.208, 0.5706], ["B", "4a", 0.0181, 0.921, 0.2689], ["B", "4a", 0.0877, 0.1809, 0.3401], ["B", "4a", 0.0934, 0.4684, 0.0381], ["O", "4a", 0.0296, 0.626, 0.0582], ["O", "4a", 0.0441, 0.3662, 0.1293], ["O", "4a", 0.0445, 0.8271, 0.1812], ["O", "4a", 0.0584, 0.0736, 0.2511], ["F", "4a", 0.0651, 0.9163, 0.5537], ["F", "4a", 0.126, 0.5477, 0.5046], ["F", "4a", 0.1208, 0.7915, 0.854]], "relaxed_in": "r²SCAN", "starting_structure": "a calculated one from the Materials Project"}, "ground_state": {"method": "r²SCAN", "program": "dft", "energy_above_hull_meV_per_atom": 0, "band_gap_eV": 7.26, "magnetic_order": "none"}, "notes_on_the_results": {"notes": ["Spin–orbit coupling doesn't change the gap in r²SCAN on this structure, and so is taken not to change HSE06's."], "on_the_method": {"known_error": "In our tests on 19 crystals other than halides to which it gave over 6 eV, HSE06 missed the measured gap, mostly an edge of absorption, by 0.65 eV on average, and was usually too narrow."}}, "run_times": {"this_property": ["HSE06 single point with band energies (48 atoms, 18 k-points, bands at 7 k-points): 98 s on 16 vCPUs (AMD EPYC).", "r²SCAN+SOC single point with band energies (48 atoms, 24 k-points, with a search for the band edges over many further k-points): 3.2 min on 16 vCPUs (AMD EPYC).", "Together these used 77 vCPU-minutes.", "Of these, the runs added for a study of the band edges with spin–orbit coupling (methods run: r²SCAN+SOC) used 51 vCPU-minutes.", "A calculation may also rest on runs that weren't added for it."]}}